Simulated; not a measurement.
{"material": "amorphous Hf₀.₇Sm₀.₃O₁.₈₅ on 4H-SiC", "family": "amorphous insulators on GaN and silicon carbide", "design": {"channel": "4H-SiC", "host": "Hf", "guest": "Sm", "share": 0.3, "nitrogen": 0}, "what": "one periodic stack of amorphous Hf₀.₇Sm₀.₃O₁.₈₅ and 4H-SiC(0001), with two interfaces", "formula": "Hf23Sm10C120H24O73Si120", "method": "Quenched from the melt with the learned potential PET-MAD, and partly relaxed in r²SCAN (our DFT code) with the channel's inner planes held. The barriers use this stack's line-up, HSE06 edges for the channel, and dielectric-dependent PBE0 edges for the vibrating glass. The channel is two mirrored halves, whose backs are capped with hydrogen and face each other across a gap.", "check_against_measurements": {"summary": "Barriers for holes were compared with 18 photoemission values from three groups, mostly of simple oxides on GaN. A change of insulator within one group's values was 0.63 eV off, against 1.03 eV for predicting no change, but among the metal oxides alone it was hardly better than predicting no change. Barriers for electrons failed the same check (1.6 eV off, no better than no change), and oxynitrides, the interface's own dipole and the other properties are unchecked.", "properties": {"barrier for holes": {"bar": "missed, with an error in a change of 0.63 eV, where 0.5 was allowed and predicting no change gives 1.03", "least_change_taken_as_resolved": "0.65 eV"}}, "failed": {"barrier for electrons": "an error in a change of 1.63 eV, against a bar of 0.50 and 1.60 for predicting no change"}}, "known_limit": "Against 12 measured cases on GaN and SiC, ten of this method's conduction edges were within about 0.8 eV, as often high as low. MgO's was about 3 eV too low, and that of an oxide of Al and Ti 1.5 eV too high. So a change in the barrier for electrons between insulators was no better than predicting none. Where our DFT code holds a lanthanide's 4f shell in the core, it uses pslibrary's PAW files with an added f projector. That projector was set by agreement with VASP, so a repeat in VASP isn't wholly independent.", "caveats": ["The learned potential treated Sm as Y. DFT has Sm with its 4f shell in the core, so the edges leave out any 4f levels.", "By our own rule, a cell is partly crystallised if its cations' strongest Bragg peak is over half a perfect crystal's. Glassy ones have 0.15 to 0.4 of it, and some lie between.", "The hybrid's gaps of these glasses can miss those of real films by about 2 eV either way. Silica's is 9.9 eV against a measured 8.9 (Afanas'ev and Stesmans, 2000), and MgO's barriers on GaN are 2.3 eV for holes and 0.1 for electrons, against a measured 1.2 and 2.8 (Supardan and colleagues, 2019)."], "against_photoemission": "This very pair wasn't compared. In the check's HfO₂ on 4H-SiC, the insulator's conduction edge over the channel's valence edge is 0.23 eV above one group's measured value, and the barrier for holes is 0.57 eV above one group's measured value. This design may miss by another amount.", "quench_ps": 13.8, "partly_crystallised": false, "strongest_bragg_peak_of_the_cations": 0.443, "barriers_ev": {"electrons": 0.275, "holes": 2.623}, "r2scan_gap_at_one_k_point_ev": 2.62, "largest_force_left_ev_angstrom": 0.071, "structure_from_learned_potential": {"lattice_angstrom": [[9.228, 5.328, 0.0], [-9.228, 5.328, 0.0], [0.0, 0.0, 44.139]], "sites_fractional": [["Si", 0.9991, 0.4956, 0.6212], ["Si", 0.1671, 0.8293, 0.6204], ["Si", 0.0072, 0.0027, 0.6204], ["Si", 0.1702, 0.3325, 0.6214], ["Si", 0.3338, 0.6659, 0.6228], ["Si", 0.3382, 0.1632, 0.619], ["Si", 0.5049, 0.4965, 0.6216], ["Si", 0.6682, 0.8298, 0.622], ["Si", 0.5022, 0.9984, 0.6223], ["Si", 0.672, 0.3331, 0.6209], ["Si", 0.8375, 0.6695, 0.6207], ["Si", 0.8352, 0.1613, 0.6208], ["C", 0.1668, 0.662, 0.6069], ["C", 0.335, 0.9952, 0.6063], ["C", 0.1716, 0.1686, 0.6062], ["C", 0.3369, 0.4999, 0.6083], ["C", 0.5009, 0.8309, 0.6079], ["C", 0.5049, 0.3315, 0.6063], ["C", 0.6685, 0.6646, 0.6069], ["C", 0.8363, 0.997, 0.6068], ["C", 0.6697, 0.1651, 0.6073], ["C", 0.8363, 0.5008, 0.6069], ["C", 0.0035, 0.8348, 0.6064], ["C", 0.002, 0.3305, 0.6072], ["Si", 0.1668, 0.6657, 0.5641], ["Si", 0.3337, 0.9988, 0.5638], ["Si", 0.1672, 0.1672, 0.5636], ["Si", 0.334, 0.5003, 0.5645], ["Si", 0.4997, 0.8327, 0.5646], ["Si", 0.5012, 0.3333, 0.5637], ["Si", 0.6668, 0.6663, 0.5641], ["Si", 0.8336, 0.9993, 0.564], ["Si", 0.6668, 0.1662, 0.5642], ["Si", 0.8338, 0.5003, 0.5639], ["Si", 0.0005, 0.8337, 0.5637], ["Si", 0.0004, 0.3329, 0.5641], ["C", 0.1667, 0.5, 0.5497], ["C", 0.3333, 0.8333, 0.5497], ["C", 0.1667, 1.0, 0.5497], ["C", 0.3333, 0.3333, 0.5497], ["C", 0.5, 0.6667, 0.5497], ["C", 0.5, 0.1667, 0.5497], ["C", 0.6667, 0.5, 0.5497], ["C", 0.8333, 0.8333, 0.5497], ["C", 0.6667, 1.0, 0.5497], ["C", 0.8333, 0.3333, 0.5497], ["C", 0.0, 0.6667, 0.5497], ["C", 0.0, 0.1667, 0.5497], ["Si", 0.1667, 0.5, 0.5068], ["Si", 0.3333, 0.8333, 0.5068], ["Si", 0.1667, 1.0, 0.5068], ["Si", 0.3333, 0.3333, 0.5068], ["Si", 0.5, 0.6667, 0.5068], ["Si", 0.5, 0.1667, 0.5068], ["Si", 0.6667, 0.5, 0.5068], ["Si", 0.8333, 0.8333, 0.5068], ["Si", 0.6667, 1.0, 0.5068], ["Si", 0.8333, 0.3333, 0.5068], ["Si", 0.0, 0.6667, 0.5068], ["Si", 0.0, 0.1667, 0.5068], ["C", 0.1667, 0.6667, 0.4925], ["C", 0.3333, 0.0, 0.4925], ["C", 0.1667, 0.1667, 0.4925], ["C", 0.3333, 0.5, 0.4925], ["C", 0.5, 0.8333, 0.4925], ["C", 0.5, 0.3333, 0.4925], ["C", 0.6667, 0.6667, 0.4925], ["C", 0.8333, 0.0, 0.4925], ["C", 0.6667, 0.1667, 0.4925], ["C", 0.8333, 0.5, 0.4925], ["C", 0.0, 0.8333, 0.4925], ["C", 0.0, 0.3333, 0.4925], ["Si", 0.1667, 0.6667, 0.4497], ["Si", 0.3333, 0.0, 0.4497], ["Si", 0.1667, 0.1667, 0.4497], ["Si", 0.3333, 0.5, 0.4497], ["Si", 0.5, 0.8333, 0.4497], ["Si", 0.5, 0.3333, 0.4497], ["Si", 0.6667, 0.6667, 0.4497], ["Si", 0.8333, 0.0, 0.4497], ["Si", 0.6667, 0.1667, 0.4497], ["Si", 0.8333, 0.5, 0.4497], ["Si", 0.0, 0.8333, 0.4497], ["Si", 0.0, 0.3333, 0.4497], ["C", 1.0, 0.5, 0.4356], ["C", 0.1667, 0.8333, 0.4356], ["C", 0.0, 0.0, 0.4356], ["C", 0.1667, 0.3333, 0.4356], ["C", 0.3333, 0.6667, 0.4356], ["C", 0.3333, 0.1667, 0.4356], ["C", 0.5, 0.5, 0.4356], ["C", 0.6667, 0.8333, 0.4356], ["C", 0.5, 1.0, 0.4356], ["C", 0.6667, 0.3333, 0.4356], ["C", 0.8333, 0.6667, 0.4356], ["C", 0.8333, 0.1667, 0.4356], ["Si", 1.0, 0.5, 0.3927], ["Si", 0.1667, 0.8333, 0.3927], ["Si", 0.0, 0.0, 0.3927], ["Si", 0.1667, 0.3333, 0.3927], ["Si", 0.3333, 0.6667, 0.3927], ["Si", 0.3333, 0.1667, 0.3927], ["Si", 0.5, 0.5, 0.3927], ["Si", 0.6667, 0.8333, 0.3927], ["Si", 0.5, 1.0, 0.3927], ["Si", 0.6667, 0.3333, 0.3927], ["Si", 0.8333, 0.6667, 0.3927], ["Si", 0.8333, 0.1667, 0.3927], ["C", 0.1667, 0.6667, 0.3784], ["C", 0.3333, 0.0, 0.3784], ["C", 0.1667, 0.1667, 0.3784], ["C", 0.3333, 0.5, 0.3784], ["C", 0.5, 0.8333, 0.3784], ["C", 0.5, 0.3333, 0.3784], ["C", 0.6667, 0.6667, 0.3784], ["C", 0.8333, 0.0, 0.3784], ["C", 0.6667, 0.1667, 0.3784], ["C", 0.8333, 0.5, 0.3784], ["C", 0.0, 0.8333, 0.3784], ["C", 0.0, 0.3333, 0.3784], ["H", 0.1667, 0.6667, 0.3542], ["H", 0.3333, 0.0, 0.3542], ["H", 0.1667, 0.1667, 0.3542], ["H", 0.3333, 0.5, 0.3542], ["H", 0.5, 0.8333, 0.3542], ["H", 0.5, 0.3333, 0.3542], ["H", 0.6667, 0.6667, 0.3542], ["H", 0.8333, 0.0, 0.3542], ["H", 0.6667, 0.1667, 0.3542], ["H", 0.8333, 0.5, 0.3542], ["H", 0.0, 0.8333, 0.3542], ["H", 0.0, 0.3333, 0.3542], ["Si", 0.9954, 0.5019, 0.9978], ["Si", 0.1665, 0.8383, 0.0001], ["Si", 0.995, 0.0055, 0.0005], ["Si", 0.1632, 0.335, 0.9992], ["Si", 0.3282, 0.6673, 0.9984], ["Si", 0.3285, 0.1687, 0.0], ["Si", 0.4942, 0.5005, 0.0002], ["Si", 0.6604, 0.8431, 0.0008], ["Si", 0.4959, 0.0065, 0.9999], ["Si", 0.6611, 0.3377, 0.9982], ["Si", 0.8328, 0.6715, 0.0011], ["Si", 0.8306, 0.1723, 0.0006], ["C", 0.1622, 0.6677, 0.0129], ["C", 0.3298, 0.0038, 0.0147], ["C", 0.1628, 0.1689, 0.0142], ["C", 0.33, 0.5024, 0.0138], ["C", 0.4924, 0.8358, 0.0143], ["C", 0.4968, 0.3356, 0.0141], ["C", 0.6635, 0.6715, 0.0131], ["C", 0.8297, 0.0045, 0.0149], ["C", 0.6641, 0.1732, 0.0136], ["C", 0.8297, 0.5021, 0.0133], ["C", 0.9983, 0.8381, 0.0142], ["C", 0.9984, 0.3385, 0.0138], ["Si", 0.1659, 0.6664, 0.0563], ["Si", 0.3327, 0.0005, 0.0571], ["Si", 0.1661, 0.1671, 0.0569], ["Si", 0.3327, 0.5005, 0.0567], ["Si", 0.4982, 0.8334, 0.0569], ["Si", 0.4997, 0.3335, 0.0569], ["Si", 0.666, 0.6674, 0.0567], ["Si", 0.8329, 0.0009, 0.0573], ["Si", 0.6662, 0.1682, 0.0567], ["Si", 0.8328, 0.4997, 0.0566], ["Si", 0.0, 0.8344, 0.0571], ["Si", 0.0, 0.3347, 0.0566], ["C", 0.1667, 0.5, 0.0712], ["C", 0.3333, 0.8333, 0.0712], ["C", 0.1667, 1.0, 0.0712], ["C", 0.3333, 0.3333, 0.0712], ["C", 0.5, 0.6667, 0.0712], ["C", 0.5, 0.1667, 0.0712], ["C", 0.6667, 0.5, 0.0712], ["C", 0.8333, 0.8333, 0.0712], ["C", 0.6667, 1.0, 0.0712], ["C", 0.8333, 0.3333, 0.0712], ["C", 0.0, 0.6667, 0.0712], ["C", 0.0, 0.1667, 0.0712], ["Si", 0.1667, 0.5, 0.1141], ["Si", 0.3333, 0.8333, 0.1141], ["Si", 0.1667, 1.0, 0.1141], ["Si", 0.3333, 0.3333, 0.1141], ["Si", 0.5, 0.6667, 0.1141], ["Si", 0.5, 0.1667, 0.1141], ["Si", 0.6667, 0.5, 0.1141], ["Si", 0.8333, 0.8333, 0.1141], ["Si", 0.6667, 1.0, 0.1141], ["Si", 0.8333, 0.3333, 0.1141], ["Si", 0.0, 0.6667, 0.1141], ["Si", 0.0, 0.1667, 0.1141], ["C", 0.1667, 0.6667, 0.1284], ["C", 0.3333, 0.0, 0.1284], ["C", 0.1667, 0.1667, 0.1284], ["C", 0.3333, 0.5, 0.1284], ["C", 0.5, 0.8333, 0.1284], ["C", 0.5, 0.3333, 0.1284], ["C", 0.6667, 0.6667, 0.1284], ["C", 0.8333, 0.0, 0.1284], ["C", 0.6667, 0.1667, 0.1284], ["C", 0.8333, 0.5, 0.1284], ["C", 0.0, 0.8333, 0.1284], ["C", 0.0, 0.3333, 0.1284], ["Si", 0.1667, 0.6667, 0.1711], ["Si", 0.3333, 0.0, 0.1711], ["Si", 0.1667, 0.1667, 0.1711], ["Si", 0.3333, 0.5, 0.1711], ["Si", 0.5, 0.8333, 0.1711], ["Si", 0.5, 0.3333, 0.1711], ["Si", 0.6667, 0.6667, 0.1711], ["Si", 0.8333, 0.0, 0.1711], ["Si", 0.6667, 0.1667, 0.1711], ["Si", 0.8333, 0.5, 0.1711], ["Si", 0.0, 0.8333, 0.1711], ["Si", 0.0, 0.3333, 0.1711], ["C", 1.0, 0.5, 0.1853], ["C", 0.1667, 0.8333, 0.1853], ["C", 0.0, 0.0, 0.1853], ["C", 0.1667, 0.3333, 0.1853], ["C", 0.3333, 0.6667, 0.1853], ["C", 0.3333, 0.1667, 0.1853], ["C", 0.5, 0.5, 0.1853], ["C", 0.6667, 0.8333, 0.1853], ["C", 0.5, 1.0, 0.1853], ["C", 0.6667, 0.3333, 0.1853], ["C", 0.8333, 0.6667, 0.1853], ["C", 0.8333, 0.1667, 0.1853], ["Si", 1.0, 0.5, 0.2282], ["Si", 0.1667, 0.8333, 0.2282], ["Si", 0.0, 0.0, 0.2282], ["Si", 0.1667, 0.3333, 0.2282], ["Si", 0.3333, 0.6667, 0.2282], ["Si", 0.3333, 0.1667, 0.2282], ["Si", 0.5, 0.5, 0.2282], ["Si", 0.6667, 0.8333, 0.2282], ["Si", 0.5, 1.0, 0.2282], ["Si", 0.6667, 0.3333, 0.2282], ["Si", 0.8333, 0.6667, 0.2282], ["Si", 0.8333, 0.1667, 0.2282], ["C", 0.1667, 0.6667, 0.2425], ["C", 0.3333, 0.0, 0.2425], ["C", 0.1667, 0.1667, 0.2425], ["C", 0.3333, 0.5, 0.2425], ["C", 0.5, 0.8333, 0.2425], ["C", 0.5, 0.3333, 0.2425], ["C", 0.6667, 0.6667, 0.2425], ["C", 0.8333, 0.0, 0.2425], ["C", 0.6667, 0.1667, 0.2425], ["C", 0.8333, 0.5, 0.2425], ["C", 0.0, 0.8333, 0.2425], ["C", 0.0, 0.3333, 0.2425], ["H", 0.1667, 0.6667, 0.2667], ["H", 0.3333, 0.0, 0.2667], ["H", 0.1667, 0.1667, 0.2667], ["H", 0.3333, 0.5, 0.2667], ["H", 0.5, 0.8333, 0.2667], ["H", 0.5, 0.3333, 0.2667], ["H", 0.6667, 0.6667, 0.2667], ["H", 0.8333, 0.0, 0.2667], ["H", 0.6667, 0.1667, 0.2667], ["H", 0.8333, 0.5, 0.2667], ["H", 0.0, 0.8333, 0.2667], ["H", 0.0, 0.3333, 0.2667], ["O", 0.984, 0.0037, 0.9628], ["O", 0.8872, 0.523, 0.8315], ["Hf", 0.2699, 0.0229, 0.8725], ["O", 0.8128, 0.55, 0.7114], ["O", 0.1725, 0.9557, 0.7027], ["O", 0.0061, 0.2806, 0.9057], ["Sm", 0.6128, 0.7228, 0.8131], ["O", 0.424, 0.4919, 0.7837], ["Sm", 0.2142, 0.4702, 0.925], ["O", 0.6225, 0.2531, 0.7122], ["O", 0.1422, 0.673, 0.7083], ["O", 0.0739, 0.8459, 0.8549], ["O", 0.8884, 0.0962, 0.7668], ["Sm", 0.8417, 0.962, 0.6883], ["O", 0.4366, 0.6587, 0.8476], ["O", 0.7693, 0.6414, 0.7988], ["O", 0.4989, 0.9982, 0.659], ["O", 0.1643, 0.8467, 0.963], ["O", 0.0542, 0.7821, 0.7716], ["O", 0.1618, 0.3337, 0.9627], ["O", 0.3224, 0.662, 0.961], ["O", 0.2561, 0.1561, 0.8437], ["O", 0.6557, 0.3557, 0.9599], ["Sm", 0.0892, 0.3007, 0.7517], ["Hf", 0.321, 0.2908, 0.809], ["O", 0.3954, 0.2775, 0.7107], ["O", 0.9092, 0.8206, 0.7237], ["O", 0.635, 0.5028, 0.9098], ["O", 0.1166, 0.0038, 0.9017], ["O", 0.4876, 0.2224, 0.8033], ["Sm", 0.666, 0.6977, 0.9376], ["O", 0.9358, 0.9053, 0.8163], ["O", 0.9139, 0.0787, 0.8582], ["Hf", 0.3022, 0.7375, 0.8546], ["O", 0.4384, 0.1741, 0.8997], ["O", 0.4903, 0.0134, 0.9638], ["O", 0.2244, 0.5678, 0.7639], ["O", 0.0254, 0.0217, 0.6579], ["O", 0.3393, 0.1592, 0.6556], ["Hf", 0.7557, 0.6303, 0.7493], ["O", 0.9904, 0.4786, 0.6589], ["O", 0.3519, 0.3889, 0.9029], ["O", 0.4283, 0.9956, 0.8474], ["O", 0.9798, 0.4993, 0.9601], ["Sm", 0.4822, 0.2098, 0.7515], ["Hf", 0.5147, 0.5532, 0.8767], ["Sm", 0.6173, 0.1552, 0.8834], ["Hf", 0.8782, 0.0995, 0.9282], ["O", 0.1574, 0.8132, 0.6573], ["Sm", 0.4622, 0.8579, 0.9319], ["O", 0.9442, 0.6903, 0.9105], ["O", 0.3113, 0.961, 0.7493], ["O", 0.6869, 0.3393, 0.6585], ["Hf", 0.7872, 0.2555, 0.6913], ["O", 0.0712, 0.122, 0.72], ["O", 0.7194, 0.7283, 0.8604], ["O", 0.8414, 0.6786, 0.963], ["O", 0.1732, 0.3324, 0.6599], ["Hf", 0.9276, 0.0815, 0.8124], ["O", 0.8337, 0.1738, 0.964], ["O", 0.8485, 0.8928, 0.9138], ["O", 0.6775, 0.8307, 0.6585], ["O", 0.443, 0.8437, 0.7966], ["O", 0.6513, 0.8561, 0.9638], ["Hf", 0.9167, 0.8986, 0.8701], ["O", 0.6532, 0.7638, 0.7623], ["Hf", 0.6687, 0.967, 0.7549], ["O", 0.6093, 0.1072, 0.7674], ["O", 0.5773, 0.557, 0.724], ["Hf", 0.5604, 0.062, 0.8114], ["Hf", 0.6818, 0.4216, 0.8133], ["O", 0.7033, 0.9791, 0.8103], ["Hf", 0.4231, 0.5981, 0.7455], ["O", 0.4941, 0.4963, 0.9626], ["Hf", 0.9871, 0.732, 0.8163], ["Hf", 0.1546, 0.5062, 0.688], ["Hf", 0.121, 0.9741, 0.7451], ["Hf", 0.2164, 0.1878, 0.6849], ["O", 0.1144, 0.2775, 0.8065], ["O", 0.7312, 0.0569, 0.714], ["O", 0.4893, 0.6772, 0.9084], ["Sm", 0.9579, 0.3777, 0.8637], ["O", 0.6825, 0.0322, 0.9094], ["O", 0.3151, 0.6599, 0.6605], ["O", 0.516, 0.4836, 0.6582], ["O", 0.8352, 0.1526, 0.6583], ["O", 0.9751, 0.3521, 0.7139], ["Hf", 0.4548, 0.3219, 0.9323], ["Hf", 0.2617, 0.765, 0.7719], ["O", 0.2697, 0.4512, 0.717], ["O", 0.3229, 0.8546, 0.8929], ["Hf", 0.8326, 0.5001, 0.9308], ["O", 0.2397, 0.1654, 0.7703], ["O", 0.8516, 0.6818, 0.6577], ["Sm", 0.3469, 0.8848, 0.6936], ["O", 0.1794, 0.7233, 0.8169], ["O", 0.332, 0.1799, 0.9631], ["O", 0.8023, 0.3653, 0.8967], ["O", 0.1616, 0.5573, 0.8758], ["Hf", 0.9934, 0.7278, 0.6911], ["O", 0.7139, 0.2377, 0.8363], ["Hf", 0.5954, 0.4193, 0.6916], ["O", 0.6843, 0.4239, 0.7675], ["O", 0.4477, 0.802, 0.7353], ["O", 0.5256, 0.4486, 0.8363], ["Hf", 0.0286, 0.8669, 0.9364]]}, "structure_after_r2scan": {"lattice_angstrom": [[9.228, 5.328, 0.0], [-9.228, 5.328, 0.0], [0.0, 0.0, 44.139]], "sites_fractional": [["Si", 0.0007, 0.5008, 0.6208], ["Si", 0.1687, 0.8283, 0.62], ["Si", 0.0088, 0.0047, 0.6203], ["Si", 0.1694, 0.3332, 0.6197], ["Si", 0.3336, 0.664, 0.6225], ["Si", 0.3381, 0.1651, 0.6196], ["Si", 0.5059, 0.4954, 0.6217], ["Si", 0.6664, 0.8297, 0.6214], ["Si", 0.5049, 0.0002, 0.6219], ["Si", 0.6732, 0.3309, 0.6205], ["Si", 0.8378, 0.6726, 0.6212], ["Si", 0.8356, 0.1615, 0.6198], ["C", 0.1686, 0.6626, 0.6061], ["C", 0.3359, 0.9972, 0.607], ["C", 0.1722, 0.1693, 0.6058], ["C", 0.3385, 0.4998, 0.608], ["C", 0.4999, 0.8309, 0.6077], ["C", 0.5055, 0.3308, 0.6064], ["C", 0.6685, 0.6647, 0.6071], ["C", 0.8367, 0.9966, 0.6066], ["C", 0.6707, 0.1648, 0.6063], ["C", 0.836, 0.5029, 0.6073], ["C", 0.0049, 0.8357, 0.6066], ["C", 0.0015, 0.3332, 0.6071], ["Si", 0.1672, 0.6657, 0.5638], ["Si", 0.3338, 0.9992, 0.564], ["Si", 0.1675, 0.1671, 0.5634], ["Si", 0.3347, 0.5005, 0.5644], ["Si", 0.4994, 0.8325, 0.5645], ["Si", 0.5012, 0.333, 0.5638], ["Si", 0.6668, 0.6661, 0.5642], ["Si", 0.8337, 0.9989, 0.5639], ["Si", 0.6668, 0.166, 0.5638], ["Si", 0.8337, 0.5009, 0.5641], ["Si", 0.0006, 0.8338, 0.5638], ["Si", 0.0002, 0.3336, 0.5639], ["C", 0.1667, 0.5, 0.5497], ["C", 0.3333, 0.8333, 0.5497], ["C", 0.1667, 1.0, 0.5497], ["C", 0.3333, 0.3333, 0.5497], ["C", 0.5, 0.6667, 0.5497], ["C", 0.5, 0.1667, 0.5497], ["C", 0.6667, 0.5, 0.5497], ["C", 0.8333, 0.8333, 0.5497], ["C", 0.6667, 1.0, 0.5497], ["C", 0.8333, 0.3333, 0.5497], ["C", 0.0, 0.6667, 0.5497], ["C", 0.0, 0.1667, 0.5497], ["Si", 0.1667, 0.5, 0.5068], ["Si", 0.3333, 0.8333, 0.5068], ["Si", 0.1667, 1.0, 0.5068], ["Si", 0.3333, 0.3333, 0.5068], ["Si", 0.5, 0.6667, 0.5068], ["Si", 0.5, 0.1667, 0.5068], ["Si", 0.6667, 0.5, 0.5068], ["Si", 0.8333, 0.8333, 0.5068], ["Si", 0.6667, 1.0, 0.5068], ["Si", 0.8333, 0.3333, 0.5068], ["Si", 0.0, 0.6667, 0.5068], ["Si", 0.0, 0.1667, 0.5068], ["C", 0.1667, 0.6667, 0.4925], ["C", 0.3333, 0.0, 0.4925], ["C", 0.1667, 0.1667, 0.4925], ["C", 0.3333, 0.5, 0.4925], ["C", 0.5, 0.8333, 0.4925], ["C", 0.5, 0.3333, 0.4925], ["C", 0.6667, 0.6667, 0.4925], ["C", 0.8333, 0.0, 0.4925], ["C", 0.6667, 0.1667, 0.4925], ["C", 0.8333, 0.5, 0.4925], ["C", 0.0, 0.8333, 0.4925], ["C", 0.0, 0.3333, 0.4925], ["Si", 0.1667, 0.6667, 0.4497], ["Si", 0.3333, 0.0, 0.4497], ["Si", 0.1667, 0.1667, 0.4497], ["Si", 0.3333, 0.5, 0.4497], ["Si", 0.5, 0.8333, 0.4497], ["Si", 0.5, 0.3333, 0.4497], ["Si", 0.6667, 0.6667, 0.4497], ["Si", 0.8333, 0.0, 0.4497], ["Si", 0.6667, 0.1667, 0.4497], ["Si", 0.8333, 0.5, 0.4497], ["Si", 0.0, 0.8333, 0.4497], ["Si", 0.0, 0.3333, 0.4497], ["C", 1.0, 0.5, 0.4356], ["C", 0.1667, 0.8333, 0.4356], ["C", 0.0, 0.0, 0.4356], ["C", 0.1667, 0.3333, 0.4356], ["C", 0.3333, 0.6667, 0.4356], ["C", 0.3333, 0.1667, 0.4356], ["C", 0.5, 0.5, 0.4356], ["C", 0.6667, 0.8333, 0.4356], ["C", 0.5, 1.0, 0.4356], ["C", 0.6667, 0.3333, 0.4356], ["C", 0.8333, 0.6667, 0.4356], ["C", 0.8333, 0.1667, 0.4356], ["Si", 1.0, 0.5, 0.3927], ["Si", 0.1667, 0.8333, 0.3927], ["Si", 0.0, 0.0, 0.3927], ["Si", 0.1667, 0.3333, 0.3927], ["Si", 0.3333, 0.6667, 0.3927], ["Si", 0.3333, 0.1667, 0.3927], ["Si", 0.5, 0.5, 0.3927], ["Si", 0.6667, 0.8333, 0.3927], ["Si", 0.5, 1.0, 0.3927], ["Si", 0.6667, 0.3333, 0.3927], ["Si", 0.8333, 0.6667, 0.3927], ["Si", 0.8333, 0.1667, 0.3927], ["C", 0.1667, 0.6667, 0.3784], ["C", 0.3333, 0.0, 0.3784], ["C", 0.1667, 0.1667, 0.3784], ["C", 0.3333, 0.5, 0.3784], ["C", 0.5, 0.8333, 0.3784], ["C", 0.5, 0.3333, 0.3784], ["C", 0.6667, 0.6667, 0.3784], ["C", 0.8333, 0.0, 0.3784], ["C", 0.6667, 0.1667, 0.3784], ["C", 0.8333, 0.5, 0.3784], ["C", 0.0, 0.8333, 0.3784], ["C", 0.0, 0.3333, 0.3784], ["H", 0.1667, 0.6667, 0.3542], ["H", 0.3333, 0.0, 0.3542], ["H", 0.1667, 0.1667, 0.3542], ["H", 0.3333, 0.5, 0.3542], ["H", 0.5, 0.8333, 0.3542], ["H", 0.5, 0.3333, 0.3542], ["H", 0.6667, 0.6667, 0.3542], ["H", 0.8333, 0.0, 0.3542], ["H", 0.6667, 0.1667, 0.3542], ["H", 0.8333, 0.5, 0.3542], ["H", 0.0, 0.8333, 0.3542], ["H", 0.0, 0.3333, 0.3542], ["Si", 0.9955, 0.4996, 0.998], ["Si", 0.1676, 0.8349, 0.0006], ["Si", 0.9955, 0.0032, 0.0013], ["Si", 0.1616, 0.3309, 0.9998], ["Si", 0.3283, 0.6641, 0.9994], ["Si", 0.3272, 0.1647, 0.0008], ["Si", 0.4931, 0.4962, 0.9996], ["Si", 0.661, 0.8387, 0.0004], ["Si", 0.497, 0.0052, 0.0004], ["Si", 0.6618, 0.3344, 0.9986], ["Si", 0.8321, 0.6683, 0.0011], ["Si", 0.8301, 0.1697, 0.001], ["C", 0.1624, 0.6651, 0.0133], ["C", 0.33, 0.0009, 0.0151], ["C", 0.1626, 0.1663, 0.0149], ["C", 0.3299, 0.499, 0.0139], ["C", 0.4939, 0.834, 0.0141], ["C", 0.4966, 0.3326, 0.0139], ["C", 0.6626, 0.6677, 0.0128], ["C", 0.8293, 0.0016, 0.0148], ["C", 0.6645, 0.1709, 0.0142], ["C", 0.8297, 0.4998, 0.0133], ["C", 0.9987, 0.8355, 0.0141], ["C", 0.9977, 0.3361, 0.014], ["Si", 0.1658, 0.6658, 0.0566], ["Si", 0.3327, 1.0, 0.0573], ["Si", 0.1659, 0.1665, 0.0573], ["Si", 0.3327, 0.4997, 0.0567], ["Si", 0.4986, 0.8332, 0.0568], ["Si", 0.4997, 0.333, 0.0568], ["Si", 0.6655, 0.6666, 0.0566], ["Si", 0.8326, 0.0003, 0.0573], ["Si", 0.6663, 0.1679, 0.0569], ["Si", 0.8327, 0.4992, 0.0566], ["Si", 0.0001, 0.8339, 0.0571], ["Si", 0.9999, 0.3344, 0.0567], ["C", 0.1667, 0.5, 0.0712], ["C", 0.3333, 0.8333, 0.0712], ["C", 0.1667, 1.0, 0.0712], ["C", 0.3333, 0.3333, 0.0712], ["C", 0.5, 0.6667, 0.0712], ["C", 0.5, 0.1667, 0.0712], ["C", 0.6667, 0.5, 0.0712], ["C", 0.8333, 0.8333, 0.0712], ["C", 0.6667, 1.0, 0.0712], ["C", 0.8333, 0.3333, 0.0712], ["C", 0.0, 0.6667, 0.0712], ["C", 0.0, 0.1667, 0.0712], ["Si", 0.1667, 0.5, 0.1141], ["Si", 0.3333, 0.8333, 0.1141], ["Si", 0.1667, 1.0, 0.1141], ["Si", 0.3333, 0.3333, 0.1141], ["Si", 0.5, 0.6667, 0.1141], ["Si", 0.5, 0.1667, 0.1141], ["Si", 0.6667, 0.5, 0.1141], ["Si", 0.8333, 0.8333, 0.1141], ["Si", 0.6667, 1.0, 0.1141], ["Si", 0.8333, 0.3333, 0.1141], ["Si", 0.0, 0.6667, 0.1141], ["Si", 0.0, 0.1667, 0.1141], ["C", 0.1667, 0.6667, 0.1284], ["C", 0.3333, 0.0, 0.1284], ["C", 0.1667, 0.1667, 0.1284], ["C", 0.3333, 0.5, 0.1284], ["C", 0.5, 0.8333, 0.1284], ["C", 0.5, 0.3333, 0.1284], ["C", 0.6667, 0.6667, 0.1284], ["C", 0.8333, 0.0, 0.1284], ["C", 0.6667, 0.1667, 0.1284], ["C", 0.8333, 0.5, 0.1284], ["C", 0.0, 0.8333, 0.1284], ["C", 0.0, 0.3333, 0.1284], ["Si", 0.1667, 0.6667, 0.1711], ["Si", 0.3333, 0.0, 0.1711], ["Si", 0.1667, 0.1667, 0.1711], ["Si", 0.3333, 0.5, 0.1711], ["Si", 0.5, 0.8333, 0.1711], ["Si", 0.5, 0.3333, 0.1711], ["Si", 0.6667, 0.6667, 0.1711], ["Si", 0.8333, 0.0, 0.1711], ["Si", 0.6667, 0.1667, 0.1711], ["Si", 0.8333, 0.5, 0.1711], ["Si", 0.0, 0.8333, 0.1711], ["Si", 0.0, 0.3333, 0.1711], ["C", 1.0, 0.5, 0.1853], ["C", 0.1667, 0.8333, 0.1853], ["C", 0.0, 0.0, 0.1853], ["C", 0.1667, 0.3333, 0.1853], ["C", 0.3333, 0.6667, 0.1853], ["C", 0.3333, 0.1667, 0.1853], ["C", 0.5, 0.5, 0.1853], ["C", 0.6667, 0.8333, 0.1853], ["C", 0.5, 1.0, 0.1853], ["C", 0.6667, 0.3333, 0.1853], ["C", 0.8333, 0.6667, 0.1853], ["C", 0.8333, 0.1667, 0.1853], ["Si", 1.0, 0.5, 0.2282], ["Si", 0.1667, 0.8333, 0.2282], ["Si", 0.0, 0.0, 0.2282], ["Si", 0.1667, 0.3333, 0.2282], ["Si", 0.3333, 0.6667, 0.2282], ["Si", 0.3333, 0.1667, 0.2282], ["Si", 0.5, 0.5, 0.2282], ["Si", 0.6667, 0.8333, 0.2282], ["Si", 0.5, 1.0, 0.2282], ["Si", 0.6667, 0.3333, 0.2282], ["Si", 0.8333, 0.6667, 0.2282], ["Si", 0.8333, 0.1667, 0.2282], ["C", 0.1667, 0.6667, 0.2425], ["C", 0.3333, 0.0, 0.2425], ["C", 0.1667, 0.1667, 0.2425], ["C", 0.3333, 0.5, 0.2425], ["C", 0.5, 0.8333, 0.2425], ["C", 0.5, 0.3333, 0.2425], ["C", 0.6667, 0.6667, 0.2425], ["C", 0.8333, 0.0, 0.2425], ["C", 0.6667, 0.1667, 0.2425], ["C", 0.8333, 0.5, 0.2425], ["C", 0.0, 0.8333, 0.2425], ["C", 0.0, 0.3333, 0.2425], ["H", 0.1667, 0.6667, 0.2667], ["H", 0.3333, 0.0, 0.2667], ["H", 0.1667, 0.1667, 0.2667], ["H", 0.3333, 0.5, 0.2667], ["H", 0.5, 0.8333, 0.2667], ["H", 0.5, 0.3333, 0.2667], ["H", 0.6667, 0.6667, 0.2667], ["H", 0.8333, 0.0, 0.2667], ["H", 0.6667, 0.1667, 0.2667], ["H", 0.8333, 0.5, 0.2667], ["H", 0.0, 0.8333, 0.2667], ["H", 0.0, 0.3333, 0.2667], ["O", 0.9857, 0.0, 0.9635], ["O", 0.8942, 0.4964, 0.8293], ["Hf", 0.2713, 0.9928, 0.8737], ["O", 0.8017, 0.5158, 0.7093], ["O", 0.1502, 0.9038, 0.703], ["O", 0.01, 0.2582, 0.906], ["Sm", 0.6318, 0.7073, 0.8148], ["O", 0.408, 0.4315, 0.7788], ["Sm", 0.2209, 0.4657, 0.9254], ["O", 0.5985, 0.2138, 0.71], ["O", 0.1444, 0.647, 0.7107], ["O", 0.0778, 0.8207, 0.8545], ["O", 0.8801, 0.0495, 0.7666], ["Sm", 0.8424, 0.9152, 0.6892], ["O", 0.4365, 0.6313, 0.8457], ["O", 0.7742, 0.6122, 0.7976], ["O", 0.5121, 0.0061, 0.6587], ["O", 0.1684, 0.8389, 0.9632], ["O", 0.063, 0.7552, 0.7721], ["O", 0.1555, 0.3209, 0.9634], ["O", 0.3238, 0.6564, 0.9621], ["O", 0.2568, 0.1279, 0.8448], ["O", 0.6581, 0.3495, 0.96], ["Sm", 0.08, 0.2725, 0.7522], ["Hf", 0.3135, 0.2553, 0.8092], ["O", 0.3842, 0.2563, 0.7116], ["O", 0.9027, 0.7826, 0.7265], ["O", 0.6312, 0.4745, 0.9091], ["O", 0.1189, 0.9804, 0.9018], ["O", 0.4852, 0.1952, 0.8046], ["Sm", 0.668, 0.6901, 0.9337], ["O", 0.9167, 0.8615, 0.819], ["O", 0.9218, 0.0565, 0.8578], ["Hf", 0.3049, 0.7118, 0.8543], ["O", 0.433, 0.1444, 0.9023], ["O", 0.4948, 0.0176, 0.9642], ["O", 0.2269, 0.5371, 0.7638], ["O", 0.0303, 0.0285, 0.6577], ["O", 0.339, 0.1699, 0.6566], ["Hf", 0.7495, 0.5942, 0.7481], ["O", 0.9983, 0.5038, 0.659], ["O", 0.3503, 0.3643, 0.9027], ["O", 0.4316, 0.9666, 0.8478], ["O", 0.9818, 0.4982, 0.9602], ["Sm", 0.4724, 0.1857, 0.7518], ["Hf", 0.5071, 0.5241, 0.876], ["Sm", 0.6309, 0.158, 0.8841], ["Hf", 0.8802, 0.0892, 0.9306], ["O", 0.161, 0.8032, 0.6565], ["Sm", 0.4565, 0.8533, 0.9323], ["O", 0.9292, 0.6871, 0.9102], ["O", 0.3116, 0.9347, 0.7477], ["O", 0.6869, 0.3269, 0.6579], ["Hf", 0.7661, 0.2097, 0.6921], ["O", 0.0728, 0.0953, 0.7196], ["O", 0.7171, 0.7039, 0.8658], ["O", 0.8425, 0.6743, 0.9632], ["O", 0.1673, 0.3337, 0.6579], ["Hf", 0.9265, 0.0467, 0.8121], ["O", 0.831, 0.1714, 0.9644], ["O", 0.8582, 0.8946, 0.9142], ["O", 0.6676, 0.8255, 0.6578], ["O", 0.4547, 0.8298, 0.7922], ["O", 0.6552, 0.8493, 0.9632], ["Hf", 0.9222, 0.8737, 0.8716], ["O", 0.6402, 0.7251, 0.7623], ["Hf", 0.6528, 0.931, 0.7555], ["O", 0.6171, 0.0886, 0.7674], ["O", 0.5731, 0.5272, 0.7227], ["Hf", 0.5624, 0.0407, 0.8115], ["Hf", 0.6855, 0.3959, 0.8126], ["O", 0.7064, 0.9597, 0.8125], ["Hf", 0.4188, 0.562, 0.7443], ["O", 0.4899, 0.4856, 0.9618], ["Hf", 0.9934, 0.7032, 0.8162], ["Hf", 0.1462, 0.4869, 0.6869], ["Hf", 0.1132, 0.9378, 0.7444], ["Hf", 0.2126, 0.2012, 0.6851], ["O", 0.106, 0.2496, 0.8083], ["O", 0.719, 0.0182, 0.7138], ["O", 0.472, 0.6519, 0.9065], ["Sm", 0.9716, 0.3342, 0.8611], ["O", 0.6867, 0.0212, 0.9097], ["O", 0.3125, 0.651, 0.6604], ["O", 0.5159, 0.4776, 0.6585], ["O", 0.8379, 0.1524, 0.6569], ["O", 0.9641, 0.3234, 0.7115], ["Hf", 0.4532, 0.3038, 0.9333], ["Hf", 0.2637, 0.7378, 0.7696], ["O", 0.2583, 0.4156, 0.714], ["O", 0.3044, 0.8209, 0.8924], ["Hf", 0.8343, 0.4919, 0.9301], ["O", 0.2209, 0.1196, 0.7732], ["O", 0.8552, 0.6956, 0.6587], ["Sm", 0.3529, 0.8694, 0.693], ["O", 0.1908, 0.7002, 0.816], ["O", 0.3248, 0.1673, 0.9638], ["O", 0.8271, 0.3664, 0.8964], ["O", 0.1674, 0.5294, 0.874], ["Hf", 0.9942, 0.691, 0.6892], ["O", 0.7171, 0.2193, 0.8348], ["Hf", 0.5812, 0.3863, 0.6897], ["O", 0.6891, 0.3923, 0.7672], ["O", 0.4424, 0.7678, 0.7343], ["O", 0.5304, 0.4296, 0.8356], ["Hf", 0.0281, 0.8599, 0.9384]]}, "definitions": "The barrier for holes is the channel's valence edge less the insulator's, and that for electrons is the insulator's conduction edge less the channel's. By our own rule, the glass's valence edge passes over one filled level for every 20 anions, which in oxides usually puts it 0.2 to 0.7 eV under the highest, and with nitrogen can put it further. Its conduction edge passes over up to as many empty levels that are spread over fewer than ten atoms.", "run_times": ["r²SCAN and HSE06 on the channel's crystal in our DFT code (8 atoms): 8 s on 16 vCPUs (Intel Xeon).", "melt, quench and vibrations of the glass with PET-MAD, 6 runs (97 atoms): 1,700 to 1,896 s each on 4 vCPUs (AMD EPYC).", "r²SCAN relaxation of the glass in our DFT code, 6 runs (97 atoms): 146 to 876 s each on 16 vCPUs (AMD EPYC, Intel Xeon).", "levels of the glass in our DFT code, once with HSE06 and twice with dielectric-dependent PBE0, 6 runs (97 atoms): 410 to 712 s each on 16 vCPUs (AMD EPYC, Intel Xeon).", "melt and quench of the insulator on the channel with PET-MAD, 10 runs (274 atoms): 766 to 1,724 s each on 16 vCPUs (AMD EPYC, Intel Xeon).", "r²SCAN relaxation of the stack in our DFT code, 10 runs (370 atoms): 280 to 985 s each on 16 vCPUs (Intel Xeon)."]}